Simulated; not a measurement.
{"formula": "LaFe4Al8", "space_group": "I4/mmm", "property": "altermagnetism and spin splitting", "method": {"name": "r²SCAN", "program": "dft", "known_error": "Its classing of a given order agreed with a second analysis for all 137 antiferromagnets in our tests, so it is as sure as the calculated order and structure."}, "notes": ["The remaining notes are on the crystal's structure and ground state.", "r²SCAN can give a metal moments that are too large, or that the real one lacks, and can choose the wrong order."], "structure": {"cell": {"a": 8.9, "c": 5.014}, "sites": [["La", "2a", 0, 0, 0], ["Fe", "8f", 0.25, 0.25, 0.25], ["Al", "8i", 0.3468, 0, 0], ["Al", "8j", 0.2712, 0.5, 0]], "relaxed_in": "r²SCAN", "starting_structure": "a calculated one from the Materials Project"}, "values": {"is_altermagnet": false, "largest_spin_moment_within_a_sphere_μB": 2.22, "best_other_order_less_best_altermagnet_meV_per_magnetic_atom": -16}, "ground_state": {"method": "r²SCAN", "program": "dft", "energy_above_hull_meV_per_atom": 0, "magnetic_order": "antiferromagnetic"}, "notes_on_the_results": {"notes": ["In the calculated order, spins are parallel out to 2.51 Å, and opposed in half of the Fe–Fe pairs at 4.45 Å and in none at 5.01 Å. The real crystal's pattern can be another.", "It isn't an altermagnet, since a translation takes one spin's atoms to the other's, which makes the two spins' bands the same at every k-point. Of the orders that were searched, the best altermagnet lies 16 meV per Fe higher. That compares the best order of each sort on the structure and k-points of the search's rougher runs, and so leaves out what each gains by relaxing."]}}